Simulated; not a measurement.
{"formula": "Pr4C2Cl5", "space_group": "Immm", "property": "Bader charges", "method": {"name": "r²SCAN, with Bader's analysis of the density", "program": "our DFT code", "known_error": "In our tests on ten compounds of lanthanides with 4f in the core, our DFT code's charge on the lanthanide was 0.03 to 0.08 e higher than VASP's, and no other element's differed by more."}, "notes": ["A Bader charge is not an oxidation state: in a salt it's usually smaller, and in an alloy it also counts how the atoms share the space.", "Our own script averages the atoms' charges, and gives any maximum of the density on a bond between two like atoms of a non-metal or metalloid to those atoms.", "Electrons between the atoms, as in an electride, count as an atom's unless the density has a maximum there.", "The remaining notes are on the crystal's structure and ground state.", "Pr is calculated as trivalent, with its 4f electrons held in the core, so their moment and levels are left out. Its PAW file is pslibrary's, regenerated with an added f projector that was set by agreement with VASP."], "caution": "The crystal's structure or ground state is in some doubt; see the notes after the results.", "values": {"mean_charges_e": {"Pr": 1.74, "C": -1.42, "Cl": -0.82}, "mean_basin_volumes_Å3": {"Pr": 21.3, "C": 15.4, "Cl": 30.1}}, "structure": {"cell": {"a": 3.909, "b": 7.878, "c": 17.403}, "sites": [["Pr", "4g", 0, 0.2865, 0], ["Pr", "4i", 0, 0, 0.3281], ["C", "4i", 0, 0, 0.4595], ["Cl", "2b", 0, 0.5, 0.5], ["Cl", "8l", 0, 0.2263, 0.1678]], "relaxed_in": "r²SCAN", "starting_structure": "a calculated one from the Materials Project"}, "ground_state": {"method": "r²SCAN", "program": "our DFT code", "energy_above_hull_meV_per_atom": 0, "magnetic_order_without_4f_moments": "none"}, "notes_on_the_results": {"notes": ["The remaining notes are on the crystal's structure and ground state.", "Learned potentials relaxed some other structures of this formula and put them higher, and DFT didn't calculate them, so one may still be lower."]}, "run_times": {"this_property": ["Our DFT code, r²SCAN single point with Bader charges (11 atoms, 400 k-points): 12 s on 16 vCPUs (AMD EPYC)."]}}